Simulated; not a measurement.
{"formula": "RbIn2TiI6", "space_group": "P1", "property": "magnetic ground state among collinear orders", "method": {"name": "r²SCAN+U+rVV10 (U = 1.4 eV on Ti)", "program": "dft", "known_error": "On oxides and halides with a U in our tests, it told rightly whether a magnet has a net moment or is an antiferromagnet in 158 of 184, missed measured ordered moments by 0.3 μB on average, and gave an order to 10 of 11 that really have none. Its competing phases and elements may have used any of our builds. Put on one zero, their energies agreed within 0.13 meV per atom in nine of ten, but about one magnetic run in fifty ended in another state."}, "notes": ["The moments are spins alone, and a site's is that within a sphere whose radius is about 0.4 of its atom's shortest bond.", "The values with spin–orbit coupling rest on a further run, with no atom moved and the spins started along c. All the others leave it out.", "In our tests on five chlorides and bromides, the gap in r²SCAN with a U was up to 1.5 eV too narrow.", "With spin–orbit coupling a gap in r²SCAN+U+rVV10 is usually too narrow, so it needn't be nearer the real one than the gap without.", "A U can give moments to a compound with one d electron that really has none, as it does the metal SrVO₃, and VO₂, whose ions really pair.", "With a U, an order of the d orbitals can distort a crystal far more than it really does."], "caution": "Some of these results are doubtful; see the notes after them.", "structure": {"cell": {"a": 7.585, "b": 8.292, "c": 8.491, "alpha": 94.67, "beta": 112.37, "gamma": 116.26}, "sites": [["Rb", "1a", 0, 0, 0], ["In", "1a", 0.3821, 0.5749, 0.1699], ["In", "1a", 0.3825, 0.1393, 0.7086], ["Ti", "1a", 0.0049, 0.5372, 0.507], ["I", "1a", 0.1766, 0.3282, 0.4102], ["I", "1a", 0.1997, 0.803, 0.3386], ["I", "1a", 0.4102, 0.7797, 0.8322], ["I", "1a", 0.6068, 0.2976, 0.1865], ["I", "1a", 0.8263, 0.7576, 0.5609], ["I", "1a", 0.8691, 0.3032, 0.7151]], "relaxed_in": "r²SCAN+U+rVV10 (U = 1.4 eV on Ti)", "starting_structure": "a calculated one from the Alexandria database"}, "values": {"magnetic_order": "ferromagnetic", "kind_of_order_is_decided_in_this_method": false, "net_moment_μB_per_formula_unit": 1.0, "magnetisation_T": 0.028, "site_moments_μB": {"Ti": 0.99}, "with_spin_orbit": {"sizes_of_spin_moments_μB": {"Ti": 0.99}, "net_spin_moment_μB_per_formula_unit": 1.01}, "without_it_on_the_same_k_points": {"sizes_of_spin_moments_μB": {"Ti": 0.99}, "net_spin_moment_μB_per_formula_unit": 1.0}, "list_of_orders": [{"order": "parallel spins", "energy_meV_per_magnetic_atom": 0}, {"order": "spins opposed in all of the Ti–Ti pairs at 7.59 Å, all at 8.29 Å and all at 8.49 Å", "energy_meV_per_magnetic_atom": 0.1}, {"order": "spins opposed in all of the Ti–Ti pairs at 7.59 Å, none at 8.29 Å and all at 8.49 Å", "energy_meV_per_magnetic_atom": 0.2}, {"order": "spins opposed in none of the Ti–Ti pairs at 7.59 Å, all at 8.29 Å and none at 8.49 Å", "energy_meV_per_magnetic_atom": 0.2}]}, "ground_state": {"method": "r²SCAN+U+rVV10", "program": "dft", "energy_above_hull_meV_per_atom": 87}, "notes_on_the_results": {"notes": ["By their coarse meshes of k-points, the list's energies can be several meV off.", "The crystal's relaxation moved far from the starting structure.", "The crystal's relaxation began in space group R3 with 10 atoms in the primitive cell, and didn't keep that symmetry.", "The magnetic order is undecided, since the lowest states are too close to rank with confidence. One of them has opposed spins and no net moment, and the values are for another. The spins lie 7.6 Å or more apart and hardly couple, so they would be paramagnetic at all but the lowest temperatures.", "This is the lowest state found from 13 collinear starts. The list's distances and energies, per Ti, are from rougher runs with fewer k-points, on the structure relaxed from parallel spins. With the full k-points, and relaxed only where that promised a gain, the best other state lies 0.1 meV per Ti higher. The gap depends on the order: in r²SCAN+U+rVV10 and on the same k-points, another state, with opposed spins and no net moment, has a gap that is 0.09 eV wider. The list leaves out further states, from +0.2 up.", "The electrons with a U may settle in several states, and this is the lowest that a search found in this cell. The orbitals with a U have less symmetry than the starting structure, and the atoms were free to follow. A run that starts from free atoms' orbitals, with high parallel spins, ends instead in a metal. That lies 29 meV per atom above the lowest state that a search of the orbitals finds, with both on a starting guess that a learned potential had relaxed and DFT hadn't."]}}